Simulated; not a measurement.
{"material": "Mg(0001) on ThO₂(111) (fluorite structure)", "family": "metal films on oxides and halides", "design": {"metal": "Mg(0001)", "substrate": "ThO2(111)"}, "interface": "Mg(0001) on ThO₂(111) (fluorite structure)", "metal_structure": "hcp", "model": "A clean film on a clean face, at 0 K. It is strained to a common cell with at least six of its atoms to a layer, and never to a smaller one or a multiple of that, even where the two lattices match, so it usually meets the face at many different sites. The work of adhesion is the work to part them, or twice the metal's surface energy if that is less. The contact angle follows from it by the Young–Dupré equation.", "method": "r²SCAN+rVV10 with PAW at 450 eV, in the DFT code. The learned potential PET-MAD searched for the face's reconstruction and the film's placing, and DFT relaxed the lowest that it found, with the ceramic's lower half held and the film's outer layers rigid. There is no dipole correction. Each material's crystal and surface energy, and an insulator's band edges, were calculated once beforehand, and aren't among this design's timed runs.", "check_against_measurements": {"summary": "The work of adhesion was compared with published wetting, mostly read at second hand (Harding 1970, Ogino 1973, Li 1992, Gladkikh 2015, and others). Nearly all is of liquid drops, whose works were divided by 0.78, the median ratio of the liquids' measured tensions to the calculated surface energies. On 46 pairs, changes were 0.73 J/m² off, against 0.84 for predicting none, but changes of substrate alone were no better than predicting none, and Fe, Co and Ni on silica came out about 1 J/m² too low. So the least change is supported only for a change of metal. A single contact angle, fitted to all pairs, does better, at 0.60. Pairs that reacted in the laboratory were left out, though some are allowed here, such as Ti on MgO. The angle was not scored, and the height and the barrier are unchecked. Three pairs that were found later, on Y₂O₃ and BaTiO₃, were missed by 0.4 to 0.6 J/m², and leave those figures nearly as they are. Only 16 of the listed crystals were compared, so the rest are unchecked, as are films of Sb, Bi and compounds.", "properties": {"work of adhesion": {"bar": "missed, with an error in a change of 0.73 J/m² where at most 0.45 was allowed, and 73% of signs right where 80% were needed", "least_change_taken_as_resolved": "0.8 J/m²"}}, "failed": {"a work of adhesion's change between two substrates": "an error in a change of 0.68 J/m², against a bar of 0.45 and 0.60 for predicting no change"}}, "known_limit": "The work to part is the strained film's, while the metal's surface energy is the unstrained one. The contact angle, the cap on the work of adhesion and any interface energy therefore mix the two, and may be biased where the strain changes the film's area by over 5%, as it does in this cell. The size of that bias wasn't calculated.", "work_of_adhesion_J_per_m2": 0.63, "work_to_part_J_per_m2": 0.63, "work_to_part_before_sides_relax_J_per_m2": 0.98, "work_to_part_by_PET_MAD_J_per_m2": 0.41, "given_back_as_sides_relax_J_per_m2": {"film": 0.22, "ceramic": 0.13}, "contact_angle_degrees": 93, "metal_surface_energy_J_per_m2": 0.66, "ceramic_surface_energy_mean_of_both_faces_J_per_m2": 1.17, "first_layer_above_highest_ceramic_atom_angstrom": 2.32, "first_layer_to_nearest_ceramic_atom": {"Mg–O": {"least_angstrom": 2.07, "mean_angstrom": 2.76, "film_atoms": 13, "film_atoms_near_the_least": 7, "near_means_within_angstrom": 0.35}, "Mg–Th": {"least_angstrom": 3.41, "mean_angstrom": 3.61, "film_atoms": 13, "film_atoms_near_the_least": 10, "near_means_within_angstrom": 0.35}}, "in_the_top_angstrom_of_a_cell_of_the_bare_face": "1 O and 1 Th", "area_angstrom2": 121.6, "film_principal_strains": [0.0324, 0.0324], "angle_as_laid_between_film_shortest_in_plane_bond_and_face_shortest_repeat_degrees": 13.9, "k_mesh": [3, 3, 1], "electron_barrier_with_HSE06_edges_eV": 1.6, "ceramic_HSE06_gap_on_its_mesh_eV": 6.26, "barrier_range_over_the_middle_atoms_eV": 0.2, "barrier_definition": "The bulk's HSE06 conduction edge, lined up on the electrostatic potential at the slab's middle atoms, less the slab's r²SCAN+rVV10 Fermi level. The range is the span of those atoms' line-ups. That span is between single sites of a thin, relaxed slab, and isn't the mean's error. In 173 test designs the innermost atoms alone moved the mean by at most about 0.25 eV.", "bulk_HSE06_and_r2SCAN_edges_seconds_on_16_CPUs": 8, "structure_relaxed_by_PET_MAD": {"cell_angstrom": [[5.926, 10.264, 0.0], [-11.852, 0.0, 0.0], [0.0, 0.0, 29.149]], "elements": ["O", "O", "O", "O", "O", "O", "O", "O", "O", "Th", "Th", "Th", "Th", "Th", "Th", "Th", "Th", "Th", "O", "O", "O", "O", "O", "O", "O", "O", "O", "O", "O", "O", "O", "O", "O", "O", "O", "O", "Th", "Th", "Th", "Th", "Th", "Th", "Th", "Th", "Th", "O", "O", "O", "O", "O", "O", "O", "O", "O", "O", "O", "O", "O", "O", "O", "O", "O", "O", "Th", "Th", "Th", "Th", "Th", "Th", "Th", "Th", "Th", "O", "O", "O", "O", "O", "O", "O", "O", "O", "Mg", "Mg", "Mg", "Mg", "Mg", "Mg", "Mg", "Mg", "Mg", "Mg", "Mg", "Mg", "Mg", "Mg", "Mg", "Mg", "Mg", "Mg", "Mg", "Mg", "Mg", "Mg", "Mg", "Mg", "Mg", "Mg", "Mg", "Mg", "Mg", "Mg", "Mg", "Mg", "Mg", "Mg", "Mg", "Mg", "Mg", "Mg", "Mg", "Mg", "Mg", "Mg", "Mg", "Mg", "Mg", "Mg", "Mg", "Mg", "Mg", "Mg", "Mg", "Mg"], "positions_angstrom": [[-3.952, 2.282, 5.5], [-1.977, 5.703, 5.5], [-0.001, 9.124, 5.5], [-0.001, 2.282, 5.5], [1.974, 5.703, 5.5], [3.949, 9.124, 5.5], [-7.902, 2.282, 5.5], [-5.927, 5.703, 5.5], [-3.952, 9.124, 5.5], [-5.928, 1.142, 6.263], [-3.953, 4.563, 6.263], [-1.977, 7.984, 6.263], [-1.977, 1.142, 6.263], [-0.002, 4.563, 6.263], [1.973, 7.984, 6.263], [-9.878, 1.142, 6.263], [-7.903, 4.563, 6.263], [-5.928, 7.984, 6.263], [-7.902, -0.0, 7.082], [-5.927, 3.421, 7.082], [-3.952, 6.842, 7.082], [-3.952, -0.0, 7.082], [-1.977, 3.421, 7.082], [-0.001, 6.842, 7.082], [-0.001, -0.0, 7.082], [1.974, 3.421, 7.082], [3.949, 6.842, 7.082], [-5.926, 1.14, 8.637], [-3.951, 4.561, 8.637], [-1.975, 7.982, 8.637], [-1.975, 1.14, 8.637], [-0.0, 4.561, 8.637], [1.975, 7.982, 8.637], [-9.876, 1.14, 8.637], [-7.901, 4.561, 8.637], [-5.926, 7.982, 8.637], [-7.901, 0.0, 9.46], [-5.926, 3.421, 9.46], [-3.95, 6.842, 9.46], [-3.95, 0.0, 9.46], [-1.975, 3.421, 9.46], [-0.0, 6.842, 9.46], [0.0, 0.0, 9.46], [1.975, 3.421, 9.46], [3.95, 6.842, 9.46], [-3.969, 2.293, 10.287], [-1.939, 5.711, 10.334], [0.017, 9.131, 10.289], [-0.029, 2.312, 10.331], [1.961, 5.663, 10.332], [3.978, 9.108, 10.341], [-7.906, 2.262, 10.289], [-5.931, 5.735, 10.342], [-3.98, 9.108, 10.339], [-7.882, -0.039, 11.846], [-5.975, 3.421, 11.85], [-3.872, 6.787, 11.915], [-3.93, 0.04, 11.847], [-2.051, 3.441, 11.897], [0.054, 6.891, 11.899], [-11.848, 0.102, 11.919], [-9.866, 3.349, 11.9], [-8.001, 6.8, 11.919], [-3.998, 2.316, 12.657], [-1.945, 5.719, 12.724], [0.047, 9.142, 12.657], [-0.042, 2.311, 12.721], [1.963, 5.66, 12.72], [3.976, 9.146, 12.709], [-7.916, 2.227, 12.658], [-5.966, 5.722, 12.711], [-3.952, 9.089, 12.709], [-5.932, 1.138, 13.504], [-4.142, 4.516, 13.594], [-1.837, 8.004, 13.576], [-2.073, 1.262, 13.579], [-0.011, 4.559, 13.236], [2.021, 8.181, 13.601], [-9.734, 0.99, 13.605], [-7.961, 4.426, 13.576], [-5.935, 7.981, 13.15], [-9.819, 8.641, 15.604], [-6.298, 9.728, 16.147], [-8.343, 11.861, 15.595], [-1.368, 8.124, 15.596], [-3.416, 11.018, 15.607], [-5.478, 13.125, 16.3], [4.224, 15.284, 16.3], [-0.002, 11.408, 15.549], [-2.154, 14.224, 15.592], [-4.689, 16.064, 16.299], [1.376, 14.545, 15.598], [-7.268, 6.795, 16.147], [-4.235, 7.414, 16.146], [-7.825, 8.531, 18.56], [-4.51, 9.334, 18.557], [-6.871, 11.634, 18.562], [-11.018, 7.782, 18.516], [-1.385, 10.11, 18.26], [-3.56, 12.474, 18.517], [-5.934, 14.821, 18.74], [1.798, 10.846, 18.263], [-0.43, 13.232, 18.267], [-2.705, 15.596, 18.559], [2.706, 13.935, 18.515], [0.456, 16.325, 18.557], [-2.299, 6.962, 18.564], [-9.584, 9.028, 21.086], [-6.393, 9.818, 21.086], [-8.672, 12.186, 21.086], [-0.923, 8.238, 21.086], [-3.202, 10.607, 21.086], [-5.481, 12.976, 21.086], [4.091, 15.344, 21.086], [-0.011, 11.396, 21.086], [-2.29, 13.765, 21.086], [-4.57, 16.134, 21.086], [0.9, 14.555, 21.086], [-7.304, 6.659, 21.086], [-4.114, 7.449, 21.086], [-7.76, 8.502, 23.649], [-4.57, 9.291, 23.649], [-6.849, 11.66, 23.649], [-10.951, 7.712, 23.649], [-1.379, 10.081, 23.649], [-3.658, 12.449, 23.649], [-5.937, 14.818, 23.649], [1.812, 10.87, 23.649], [-0.467, 13.239, 23.649], [-2.746, 15.607, 23.649], [2.724, 14.028, 23.649], [0.444, 16.397, 23.649], [-2.29, 6.923, 23.649]]}, "structure_relaxed_by_DFT": {"cell_angstrom": [[5.926, 10.264, 0.0], [-11.852, 0.0, 0.0], [0.0, 0.0, 29.149]], "elements": ["O", "O", "O", "O", "O", "O", "O", "O", "O", "Th", "Th", "Th", "Th", "Th", "Th", "Th", "Th", "Th", "O", "O", "O", "O", "O", "O", "O", "O", "O", "O", "O", "O", "O", "O", "O", "O", "O", "O", "Th", "Th", "Th", "Th", "Th", "Th", "Th", "Th", "Th", "O", "O", "O", "O", "O", "O", "O", "O", "O", "O", "O", "O", "O", "O", "O", "O", "O", "O", "Th", "Th", "Th", "Th", "Th", "Th", "Th", "Th", "Th", "O", "O", "O", "O", "O", "O", "O", "O", "O", "Mg", "Mg", "Mg", "Mg", "Mg", "Mg", "Mg", "Mg", "Mg", "Mg", "Mg", "Mg", "Mg", "Mg", "Mg", "Mg", "Mg", "Mg", "Mg", "Mg", "Mg", "Mg", "Mg", "Mg", "Mg", "Mg", "Mg", "Mg", "Mg", "Mg", "Mg", "Mg", "Mg", "Mg", "Mg", "Mg", "Mg", "Mg", "Mg", "Mg", "Mg", "Mg", "Mg", "Mg", "Mg", "Mg", "Mg", "Mg", "Mg", "Mg", "Mg", "Mg"], "positions_angstrom": [[-3.952, 2.282, 5.5], [-1.977, 5.703, 5.5], [-0.001, 9.124, 5.5], [-0.001, 2.282, 5.5], [1.974, 5.703, 5.5], [3.949, 9.124, 5.5], [-7.902, 2.282, 5.5], [-5.927, 5.703, 5.5], [-3.952, 9.124, 5.5], [-5.928, 1.142, 6.263], [-3.953, 4.563, 6.263], [-1.977, 7.984, 6.263], [-1.977, 1.142, 6.263], [-0.002, 4.563, 6.263], [1.973, 7.984, 6.263], [-9.878, 1.142, 6.263], [-7.903, 4.563, 6.263], [-5.928, 7.984, 6.263], [-7.902, -0.0, 7.082], [-5.927, 3.421, 7.082], [-3.952, 6.842, 7.082], [-3.952, -0.0, 7.082], [-1.977, 3.421, 7.082], [-0.001, 6.842, 7.082], [-0.001, -0.0, 7.082], [1.974, 3.421, 7.082], [3.949, 6.842, 7.082], [-5.926, 1.14, 8.637], [-3.951, 4.561, 8.637], [-1.975, 7.982, 8.637], [-1.975, 1.14, 8.637], [-0.0, 4.561, 8.637], [1.975, 7.982, 8.637], [-9.876, 1.14, 8.637], [-7.901, 4.561, 8.637], [-5.926, 7.982, 8.637], [-7.901, 0.0, 9.46], [-5.926, 3.421, 9.46], [-3.95, 6.842, 9.46], [-3.95, 0.0, 9.46], [-1.975, 3.421, 9.46], [0.0, 6.842, 9.46], [0.0, 0.0, 9.46], [1.975, 3.421, 9.46], [3.95, 6.842, 9.46], [-3.962, 2.288, 10.256], [-1.949, 5.705, 10.294], [0.013, 9.129, 10.256], [-0.016, 2.302, 10.293], [1.965, 5.676, 10.292], [3.974, 9.114, 10.294], [-7.902, 2.267, 10.257], [-5.93, 5.726, 10.293], [-3.97, 9.109, 10.293], [-7.883, -0.028, 11.828], [-5.957, 3.419, 11.83], [-3.88, 6.795, 11.885], [-3.936, 0.029, 11.828], [-2.045, 3.426, 11.872], [0.041, 6.899, 11.874], [-11.846, 0.087, 11.887], [-9.848, 3.356, 11.875], [-7.98, 6.804, 11.887], [-3.982, 2.304, 12.633], [-1.947, 5.706, 12.696], [0.036, 9.137, 12.633], [-0.024, 2.306, 12.694], [1.962, 5.668, 12.694], [3.98, 9.14, 12.675], [-7.905, 2.24, 12.634], [-5.957, 5.719, 12.674], [-3.95, 9.088, 12.674], [-5.926, 1.139, 13.475], [-4.102, 4.526, 13.547], [-1.876, 8.008, 13.532], [-2.05, 1.213, 13.532], [-0.003, 4.562, 13.183], [2.019, 8.141, 13.552], [-9.759, 1.022, 13.553], [-7.928, 4.461, 13.532], [-5.926, 7.983, 13.173], [-9.786, 8.636, 15.592], [-6.328, 9.737, 16.154], [-8.34, 11.89, 15.585], [-1.339, 8.112, 15.583], [-3.43, 10.994, 15.592], [-5.494, 13.111, 16.265], [4.225, 15.3, 16.266], [0.0, 11.406, 15.546], [-2.179, 14.204, 15.583], [-4.664, 16.053, 16.264], [1.362, 14.578, 15.588], [-7.25, 6.758, 16.153], [-4.21, 7.449, 16.153], [-7.814, 8.514, 18.562], [-4.529, 9.34, 18.564], [-6.873, 11.648, 18.574], [-10.999, 7.769, 18.511], [-1.392, 10.096, 18.306], [-3.58, 12.469, 18.512], [-5.931, 14.821, 18.716], [1.815, 10.851, 18.309], [-0.443, 13.252, 18.309], [-2.713, 15.593, 18.574], [2.707, 13.959, 18.51], [0.472, 16.345, 18.562], [-2.285, 6.958, 18.574], [-9.58, 9.03, 21.063], [-6.39, 9.82, 21.063], [-8.669, 12.188, 21.063], [-0.92, 8.241, 21.063], [-3.199, 10.609, 21.063], [-5.478, 12.978, 21.063], [4.095, 15.346, 21.063], [-0.008, 11.399, 21.063], [-2.287, 13.767, 21.063], [-4.566, 16.136, 21.063], [0.904, 14.557, 21.063], [-7.301, 6.662, 21.063], [-4.11, 7.451, 21.063], [-7.757, 8.504, 23.625], [-4.566, 9.293, 23.625], [-6.845, 11.662, 23.625], [-10.948, 7.714, 23.625], [-1.375, 10.083, 23.625], [-3.655, 12.451, 23.625], [-5.934, 14.82, 23.625], [1.815, 10.872, 23.625], [-0.464, 13.241, 23.625], [-2.743, 15.61, 23.625], [2.727, 14.03, 23.625], [0.448, 16.399, 23.625], [-2.287, 6.925, 23.625]]}, "run_times": ["search of a film's placings with PET-MAD (133 atoms): 124 s on 16 vCPUs (AMD EPYC).", "r²SCAN+rVV10 relaxation of a slab, 5 runs (52 to 133 atoms): 29 to 1,028 s each on 16 vCPUs (AMD EPYC, Intel Xeon).", "r²SCAN+rVV10 levels of a slab (133 atoms): 129 s on 16 vCPUs (AMD EPYC)."]}